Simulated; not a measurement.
{"step": "SiH3Cl* → SiH3* + Cl*", "covered_by": "(CH3)3CN*, 4 in the cell, or 2.4 a nm²", "face": "tetragonal MoSi₂(112)", "about": "Part of a network of reactions for the thermal atomic layer deposition of MoSi2 on itself. The slab was cut from the crystal at rev-vdW-DF2's lattice (a = 3.215, c = 7.867 Å), and is 8.3 Å thick, with its lowest 57% of atoms held and Si outermost. In rev-vdW-DF2 it had the lowest surface energy of 19 endings of 9 low-index faces that aren't polar, each in its smallest cell, at chemical potentials midway between those of the film's equilibria with its two neighbouring solids. In rev-vdW-DF2's tests of this slab with Cl, CO and an adatom, a finer k-mesh than the energies' moved an energy of adsorption by up to 0.02 eV (1.8%), a wider cell (where the site was the same) by 0.03 eV (2.3%), and more held layers by 0.09 eV (7.4%), where the percentages are of those energies' mean size. Its outer atoms shift off their symmetric places, in patterns that lie within 0.02 eV a cell of one another. The film is taken to be this form of the crystal, though it may grow in another, or be amorphous.", "method": "Plane-wave PAW DFT in our DFT code. rev-vdW-DF2 made the structures and vibrations, from starts that learned potentials proposed, and r²SCAN+rVV10, optB88-vdW and RPBE are single points on those structures. optB88-vdW is close kin to rev-vdW-DF2, so their agreement shows little. RPBE has no dispersion, so it binds large fragments too weakly, to the slab and to each other. A star marks what is adsorbed. Energies are electronic, with no zero-point energy unless they say so. PET-MAD ran with D3 dispersion. The slab is Mo32Si80, with its lowest 64 atoms held, in a cell of 1.65 nm² by 27.5 Å, with a dipole correction. Its k-mesh is 2×2 shifted for structures and 2×2 shifted for energies, which are extrapolated from a Gaussian smearing of 0.2 eV. Each energy had a search for lower electronic states. rev-vdW-DF2's also tested for a magnet, and the other methods have spin only where it found one. In a bond or a structure the slab's atoms are marked (s) and the layer's (l), and z is from the slab's highest atom under the layer alone. Atoms count as bonded within 1.22 times the sum of their covalent radii plus 0.1 Å, and hollows of different stacking aren't told apart. Wavenumbers are with the slab held still, so by the reduced mass the stretch of a bond to one of its atoms is too low, by up to about half where that atom is much the lighter. The layer is held still too, so the stretch of a heavy atom's bond to one of its light atoms can be several times too low. The layer's copies are spectators, and whatever the equation names is added to them. Every structure has that same count, which stay whole on the slab but are arranged anew, and its energy is taken against the layer alone, as its own search arranged it, which needn't be the lowest way. What is added can squeeze the spectators into the rest of a small cell, which can cost more than on a wide face at this coverage. Only a metal atom that is added, bare or in a complex, may bond to spectators, and not if one of its ligands is their like. Any other bond to one counts as another species, and so as another step. Whether such a layer would form, or last at a process's temperature, isn't tested here. Each reactant and product is at its lowest found, in a cell of its own with the whole layer. But SiH3Cl* was sought by landing the free molecule, so a lower form may lie behind a barrier. A path may pass through such a form, and the values still count from the given one.", "the_layer_alone_in_rev-vdW-DF2": {"copies_by_their_bonds": {"N to 1 Mo and 2 Si": 4}}, "search": "The learned potential PET-MAD began 18 scans and 40 guesses with the bonds half made, tried tops in 80 further arrangements of the spectators, and refined the lowest. DFT tried 2 of its lowest paths, and a lower one may exist. Moves between sites, of the spectators too, are taken to be faster than the step.", "known_errors": ["Against 15 barriers of small molecules on Ru, Rh, Ir and NiAl, derived from measurements (three are those of functionals that match molecular beams, one of them RPBE), the mean absolute error was 0.41 eV (46% of the mean size) in rev-vdW-DF2, 0.50 (55%) in r²SCAN+rVV10, 0.35 (39%) in optB88-vdW and 0.16 (18%) in RPBE. On average rev-vdW-DF2 put the 7 from the gas 0.56 eV (77%) too low, the 5 splittings on the surface 0.29 eV (31%) too low and the 3 recombinations 0.28 eV (22%) too high. In rev-vdW-DF2, 29 differences between them of over 0.2 eV (0.87 on average) were 58% off, and 86% had the right sign. So rev-vdW-DF2 missed our pass mark (0.2 eV and 25%, with differences under 50% off and 85% right in sign). RPBE met it. Trends between faces are barely tested. No measured case had a halogen, a precursor or a large ligand, or was on Mo or a silicide.", "That check is of clean faces. Among spectators only two values were checked, water's binding among O on Ru and CO's barrier to burning among O on Rh (with 0.44 of a layer, against the measured 0.5), and the mean absolute error was 0.18 eV (20% of the mean size) in rev-vdW-DF2, 0.33 (37%) in r²SCAN+rVV10, 0.18 (21%) in optB88-vdW and 0.27 (30%) in RPBE. These are too few for a pass.", "A lower arrangement may exist. A fragment that is no step's reactant has seldom had such a start.", "Of 161 random states and tops on covered faces, a search twice as long from another seed found one lower by over 0.1 eV for 29 (18%), by 1.12 eV at most, and only a higher one for 25. It found one for 1 of the 2 that had none.", "In 14 random cases with no spin in the narrower cells, VASP's r²SCAN+rVV10 gave the saddles' heights over their two ends within 0.008 eV of this program's on average (1.0% of their mean size), and 0.04 eV at worst."], "outcome": "The top is a saddle that was converged on DFT's forces, with a negative curvature along its mode. DFT relaxations from its two sides gave the structures before and after it. Those could stop at 0.05 eV/Å, so either may be a shelf and no true minimum.", "top_above_the_reactants_eV": {"covered": {"rev-vdW-DF2": 1.35, "r²SCAN+rVV10": 1.33, "optB88-vdW": 1.35, "RPBE": 1.66, "range": "0.33 eV, 23% of their mean size (0.02 eV without RPBE)"}, "clean": {"rev-vdW-DF2": 0.34, "r²SCAN+rVV10": 0.41, "optB88-vdW": 0.41, "RPBE": 0.52}}, "top_above_the_free_molecule_eV": {"covered": {"rev-vdW-DF2": 1.01, "r²SCAN+rVV10": 0.98, "optB88-vdW": 0.9, "RPBE": 1.85, "range": "0.95 eV, 80% of their mean size (0.11 eV without RPBE)", "signs": "agree"}, "clean": {"rev-vdW-DF2": 0.0, "r²SCAN+rVV10": 0.06, "optB88-vdW": 0.01, "RPBE": 0.66}}, "top_above_the_products_eV": {"covered": {"rev-vdW-DF2": 2.17, "r²SCAN+rVV10": 2.3, "optB88-vdW": 2.17, "RPBE": 1.83, "range": "0.47 eV, 22% of their mean size (0.13 eV without RPBE)"}, "clean": {"rev-vdW-DF2": 1.53, "r²SCAN+rVV10": 1.73, "optB88-vdW": 1.6, "RPBE": 1.74}}, "reaction_energy_eV": {"covered": {"rev-vdW-DF2": -0.82, "r²SCAN+rVV10": -0.98, "optB88-vdW": -0.82, "RPBE": -0.18, "range": "0.80 eV, 114% of their mean size (0.16 eV without RPBE)", "signs": "agree"}, "clean": {"rev-vdW-DF2": -1.19, "r²SCAN+rVV10": -1.32, "optB88-vdW": -1.19, "RPBE": -1.22}}, "rates": {"about": "By transition-state theory, at kT/h over the highest in free energy of the top and the two sides, with no tunnelling, diffusion or count of equivalent paths. Where two fragments meet, a constant is per site, and is to be multiplied by both coverages. The adsorbate's atoms vibrate harmonically on a rigid slab, with imaginary modes and those under 50 cm⁻¹ raised to that, which understates the entropy of what is loosely bound. They leave out the layer's own vibrations and the entropy of its arrangements.", "°C": [200, 300, 400], "forward": {"rev-vdW-DF2_zero_point_change_to_the_top_eV": -0.09, "rev-vdW-DF2_prefactor_over_the_top_at_300_°C_per_s": "3.1e+12", "log10_rate_constant_per_s": {"rev-vdW-DF2": [-1.0, 1.4, 3.1], "r²SCAN+rVV10": [-0.7, 1.6, 3.3], "optB88-vdW": [-1.0, 1.4, 3.1], "RPBE": [-4.2, -1.2, 0.9], "range": [3.5, 2.8, 2.4], "range_without_RPBE": [0.3, 0.2, 0.2]}}, "backward": {"rev-vdW-DF2_zero_point_change_to_the_top_eV": -0.09, "rev-vdW-DF2_prefactor_over_the_top_at_300_°C_per_s": "2.1e+14", "log10_rate_constant_per_s": {"rev-vdW-DF2": [-8.0, -4.0, -1.2], "r²SCAN+rVV10": [-9.3, -5.1, -2.1], "optB88-vdW": [-7.9, -4.0, -1.2], "RPBE": [-4.4, -1.0, 1.4], "range": [4.9, 4.1, 3.5], "range_without_RPBE": [1.4, 1.1, 0.9]}}, "from_the_gas": {"about": "Of an ideal gas that is trapped at every collision, and then either leaves or takes this step, on 15 sites a nm². It assumes a free way to where the path begins, which may be a ready hole in the layer, so the real chance may be orders of magnitude lower.", "collisions_per_site_and_s_at_10_Pa": [9900.0, 9000.0, 8300.0], "log10_chance_per_collision_if_the_way_in_is_free": {"rev-vdW-DF2": [-12.9, -11.0, -9.5], "r²SCAN+rVV10": [-12.7, -10.8, -9.3], "optB88-vdW": [-11.8, -10.0, -8.7], "RPBE": [-21.9, -18.3, -15.8], "range": [10.1, 8.3, 7.1], "range_without_RPBE": [1.1, 1.0, 0.8]}}}, "in_rev-vdW-DF2": {"apart": {"SiH3Cl*": "it lies clear of the slab", "Cl*": "Cl to 1 Si", "SiH3*": "Si to 1 Si"}, "along_the_path": {"before": {"eV_against_the_top_on_the_structures_mesh": -1.26, "parting_Si1–Cl5_Å": 2.07, "bonded": "it lies clear of the slab"}, "top": {"eV_against_the_top_on_the_structures_mesh": 0.0, "parting_Si1–Cl5_Å": 2.77, "bonded": "Cl to 1 Si"}, "after": {"eV_against_the_top_on_the_structures_mesh": -0.12, "parting_Si1–Cl5_Å": 3.9, "bonded": "Cl to 1 Si"}}, "at_the_top": {"bonds_to_the_slab_Å": {"Cl5–Si(s)": [2.29]}, "own_bonds_Å": {"Si1–H2": 1.5, "Si1–H3": 1.5, "Si1–H4": 1.5}, "bader_charge_e": -0.64, "bader_charges_e": {"Si1": 2.02, "H2": -0.66, "H3": -0.66, "H4": -0.66, "Cl5": -0.68}, "work_function_eV": {"the_layer_alone": 3.35, "with_it": 3.71}, "moment_of_the_cell_μB": 0.76, "wavenumbers_cm-1": "177i 40 69 85 125 167 180 200 275 716 909 915 2075 2121 2136", "to_the_nearest_spectators_Å": ["Cl5–H(l) 2.58", "Cl5–C(l) 3.14", "H2–H(l) 3.29"], "structure_Å": "Si1 0.00 0.00 4.39; H2 0.89 -0.85 3.54; H3 -0.88 -0.89 5.21; H4 0.85 0.83 5.31; Cl5 -1.70 0.66 2.31; Si(s) -2.24 0.46 0.09; H(l) -3.98 1.87 2.30; C(l) -1.89 -2.47 2.25; H(l) 3.57 -1.96 1.98"}}, "notes": ["Some of the clean face's values are from a cell of another width.", "In RPBE the reactant lies above the free molecule at this structure, so barriers and rates from that state mean little there."], "doubts": ["Some of these results are doubtful; see the notes after them."], "notes_on_the_results": {"doubts": ["Past the top one product has yet to bond to the surface. DFT didn't follow the rest of the way, so the barrier may be too low."]}, "run_times": ["a search for a fragment's layers with the learned potential PET-MAD (224 atoms): 6,146 s on 16 vCPUs (AMD EPYC).", "anneals by molecular dynamics, and relaxations with a learned potential, and not DFT (168 atoms): 145 s on one shared H100.", "relaxations with a learned potential, and not DFT (168 atoms): 2 s on one shared H100.", "rev-vdW-DF2 relaxation of a slab in our DFT code, 2 runs (168 atoms): 158 to 233 s each on 16 vCPUs (AMD EPYC).", "rev-vdW-DF2 single point on a slab in our DFT code, with a search for lower electronic states, 4 runs (168 to 173 atoms): 53 to 478 s each on 16 vCPUs (AMD EPYC, Intel Xeon).", "a search for a fragment's poses with the learned potential PET-MAD (117 atoms): 269 s on 16 vCPUs (Intel Xeon).", "a search for a step's saddles with the learned potential PET-MAD, 2 runs (117 to 173 atoms): 1,195 to 4,344 s each on 16 vCPUs (AMD EPYC, Intel Xeon).", "a search for a fragment's poses among spectators with the learned potential PET-MAD (173 atoms): 670 s on 16 vCPUs (AMD EPYC).", "rev-vdW-DF2 search for a saddle and its ends in our DFT code, with the learned potential PET-MAD choosing the steps, 2 runs (173 atoms): 4,814 to 12,488 s each on 16 vCPUs (AMD EPYC, Intel Xeon).", "r²SCAN+rVV10 single point on a slab in our DFT code, with a search for lower electronic states, 3 runs (168 to 173 atoms): 156 to 546 s each on 16 vCPUs (AMD EPYC).", "optB88-vdW single point on a slab in our DFT code, with a search for lower electronic states, 3 runs (168 to 173 atoms): 53 to 622 s each on 16 vCPUs (AMD EPYC, Intel Xeon).", "RPBE single point on a slab in our DFT code, with a search for lower electronic states, 3 runs (168 to 173 atoms): 41 to 161 s each on 16 vCPUs (AMD EPYC).", "rev-vdW-DF2 force constants of an adsorbate by finite differences in our DFT code, 2 runs (173 atoms): 697 to 1,594 s each on 16 vCPUs (AMD EPYC, Intel Xeon)."]}